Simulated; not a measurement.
{"formula": "Mg3MoN4", "space_group": "C2/m", "property": "Seebeck coefficient against doping and temperature", "of": {"carriers": "electrons"}, "method": {"name": "Boltzmann equation at a constant relaxation time, on r²SCAN's bands with spin–orbit coupling", "program": "The DFT code and BoltzTraP2 26.3.1", "known_error": "In our only tests with gaps over 1 eV in r²SCAN, on three oxides and TiCoSb, whose gaps reach 2.2 eV, it fell short of all 14 measured coefficients, typically by a third."}, "notes": ["BoltzTraP2 interpolated the bands from 194 k-points that symmetry leaves distinct, and misses further points near the edges by about 1 meV.", "Each mass is that of one parabolic band with as many electrons and the same conductivity or Seebeck coefficient.", "The values without an axis are for grains of all orientations side by side. In so low a symmetry the axes are the conductivity's principal ones, which are found anew at each doping and temperature.", "While one sign of carrier conducts, the coefficient depends on how the relaxation time changes with energy, and not on its length. The second set of values has scattering in proportion to the density of states, which in doped crystals missed measurements by more, nearly always falling short, and sometimes had the wrong sign.", "Doping only moves the Fermi level in the static crystal's bands, which is crude at 10²¹ per cm³. Phonon drag and polarons are left out, and whether the crystal can be so doped or so heated isn't calculated.", "The remaining notes are on the crystal's structure and ground state.", "The gap in r²SCAN is typically 20 to 30% too narrow, by our tests."], "caution": "The crystal's structure or ground state is in some doubt; see the notes after the results.", "structure": {"cell": {"a": 9.08, "b": 7.12, "c": 6.028, "beta": 90.48}, "sites": [["Mg", "4i", 0.1138, 0, 0.3238], ["Mg", "8j", 0.1175, 0.2678, 0.8317], ["Mo", "4i", 0.3316, 0, 0.6696], ["N", "4i", 0.1247, 0, 0.682], ["N", "4i", 0.3568, 0, 0.3663], ["N", "8j", 0.1234, 0.2755, 0.18]], "relaxed_in": "r²SCAN", "starting_structure": "a calculated one from the Materials Project"}, "values": {"net_doping_per_cm3": [1e+18, 1e+19, 1e+20, 1e+21], "seebeck_coefficient_microvolt_per_K": {"300 K": [-574, -378, -193, -76], "600 K": [-685, -487, -294, -127], "900 K": [-739, -541, -344, -158]}, "seebeck_coefficient_with_scattering_by_density_of_states_microvolt_per_K": {"300 K": [-512, -315, -134, -32], "600 K": [-607, -409, -217, -63], "900 K": [-665, -466, -271, -95]}, "seebeck_coefficient_by_axis_microvolt_per_K": {"best conducting": {"300 K": [-567, -370, -188, -91], "600 K": [-673, -475, -282, -148], "900 K": [-762, -564, -368, -180]}, "second": {"300 K": [-570, -373, -185, -67], "600 K": [-679, -482, -294, -116], "900 K": [-726, -528, -331, -146]}, "third": {"300 K": [-592, -395, -212, -68], "600 K": [-705, -507, -307, -112], "900 K": [-725, -527, -329, -140]}}, "conductivity_over_relaxation_time_1e18_per_ohm_m_s": {"300 K": [0.016, 0.16, 1.5, 14], "600 K": [0.014, 0.14, 1.4, 13], "900 K": [0.012, 0.12, 1.2, 11]}, "conductivity_over_relaxation_time_by_axis_1e18_per_ohm_m_s": {"best conducting": {"300 K": [0.018, 0.17, 1.7, 15], "600 K": [0.015, 0.15, 1.5, 15], "900 K": [0.014, 0.14, 1.4, 13]}, "second": {"300 K": [0.017, 0.17, 1.7, 14], "600 K": [0.015, 0.15, 1.5, 12], "900 K": [0.012, 0.12, 1.2, 10]}, "third": {"300 K": [0.012, 0.12, 1.2, 13], "600 K": [0.013, 0.13, 1.3, 11], "900 K": [0.011, 0.11, 1.1, 9.3]}}, "fermi_level_above_the_conduction_band_bottom_eV": {"300 K": [-0.11, -0.04, 0.03, 0.16], "600 K": [-0.27, -0.15, -0.03, 0.14], "900 K": [-0.47, -0.29, -0.11, 0.1]}, "conductivity_mass_in_electron_masses": {"300 K": [1.8, 1.8, 1.8, 2.0], "600 K": [2.0, 2.0, 2.0, 2.2], "900 K": [2.3, 2.3, 2.3, 2.6]}, "seebeck_mass_in_electron_masses": {"300 K": [1.9, 1.9, 2.0, 2.6], "600 K": [2.2, 2.2, 2.2, 2.4], "900 K": [2.2, 2.2, 2.2, 2.2]}, "highest_power_factor_over_relaxation_time_1e10_W_per_m_K2_s": {"300 K": 8.2, "600 K": 21, "900 K": 28}, "doping_at_that_power_factor_per_cm3": {"300 K": 9e+20, "600 K": 8e+20, "900 K": 8e+20}, "seebeck_coefficient_at_that_power_factor_microvolt_per_K": {"300 K": -82, "600 K": -142, "900 K": -173}, "with_a_coefficient_of_at_least_100_microvolt_per_K": {"highest_power_factor_over_relaxation_time_1e10_W_per_m_K2_s": {"300 K": 7.8}, "doping_at_that_power_factor_per_cm3": {"300 K": 5e+20}, "seebeck_coefficient_at_that_power_factor_microvolt_per_K": {"300 K": -102}}, "gap_of_these_bands_eV": 2.04}, "ground_state": {"method": "r²SCAN", "program": "dft", "energy_above_hull_meV_per_atom": 30, "magnetic_order": "none"}, "notes_on_the_results": {"notes": ["The bands have a gap of 2.04 eV, against a gap of 2.04 eV without spin–orbit coupling.", "Within 0.3 eV of their bottom, the conduction bands have minima at the zone-boundary point k = (1, 0, 0) (one valley) and at the zone-boundary point k = (0, 0, 0.5) (one valley, 0.10 eV higher). Here k is in the reciprocal axes of the conventional cell. Valleys with a barrier of under 15 meV between them count as one.", "The highest power factor is sought among the dopings of 10¹⁷ to 10²¹ per cm³ that give the coefficient the carriers' own sign, and leave the Fermi level within 0.5 eV of the gap. At 300 K its coefficient is under 100 μV/K in size, so the carriers' own conduction of heat would leave a poor thermoelectric.", "The remaining notes are on the crystal's structure and ground state.", "The crystal lies 30 meV per atom above another structure of this formula, one from the Materials Project in space group Pmn2_1."]}, "run_times": {"this_property": ["r²SCAN+SOC single point with band energies, 3 runs (16 atoms, 48 k-points): from 8 s (bands at 24 k-points) to 26 s (bands at 151 k-points) on 16 vCPUs (AMD EPYC), summing to 55 s.", "BoltzTraP2, band interpolation and Boltzmann transport (16 atoms, 9 bands, 194 irreducible k-points): 5 s on 4 vCPUs (Intel Xeon).", "BoltzTraP2, band interpolation and search for valleys (16 atoms, 9 bands, 194 irreducible k-points): 3 s on 4 vCPUs (Intel Xeon).", "Together these used 15 vCPU-minutes."]}}